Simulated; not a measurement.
{"formula": "CaMgRhIn3", "space_group": "Pmma", "property": "relaxed structure and formation energy", "method": {"name": "r²SCAN", "program": "dft", "known_error": "On alloys and other crystals with few anions or none in our tests, it missed measured formation enthalpies by 0.05 eV per atom and volumes by 1.5% on average. Its competing phases and elements may have used any of our builds. Put on one zero, their energies agreed within 0.13 meV per atom in nine of ten, but about one magnetic run in fifty ended in another state."}, "notes": ["A learned potential took the relaxation's first steps, and DFT finished it. No distortion of lower symmetry was looked for, except any that an order of spins or orbitals brings, so the crystal may be unstable against one.", "The hull is built from a list of measured and predicted phases of these elements, in the same method. Most of those were relaxed by a learned potential and then loosely by DFT, which in a few left the potential's cell as it was.", "In our tests the cohesive energies of 22 transition metals missed by 0.4 eV per atom on average, and a compound carries its elements' errors in proportion.", "The states at the Fermi level are averaged over about 0.1 eV.", "A label such as In1 counts that element's sites, in the structure's order.", "Our list of phases has no other structure of this formula, so none was compared."], "values": {"formation_energy_eV_per_atom": -0.548, "energy_above_hull_meV_per_atom": 5, "cohesive_energy_eV_per_atom": 3.29, "band_gap_eV": 0.0, "states_at_fermi_level_per_eV_per_atom": 0.35, "unenhanced_sommerfeld_coefficient_mJ_per_K2_per_mol_of_atoms": 0.83, "density_g_per_cm3": 6.35, "volume_Å3_per_atom": 22.3, "magnetic_order": "none", "dimensions_of_bonding": 3, "is_polar": false, "nearest_neighbours_Å": {"Mg–Rh": 2.65, "Rh–In": 2.77, "Ca–Rh": 3.05}, "neighbours": {"Ca": "1 Rh at 3.05 Å, 10 In (2 at 3.27, 4 at 3.41 and 4 at 3.45 Å) and 2 Mg at 3.77 Å", "Mg": "2 Rh at 2.65 Å (180° apart), 8 In (4 at 3.02 and 4 at 3.11 Å) and 2 Ca at 3.77 Å", "Rh": "2 Mg at 2.65 Å, 6 In at 2.77 Å and 1 Ca at 3.05 Å", "In1": "2 Rh at 2.77 Å, 4 Mg at 3.02 Å, 2 Ca at 3.27 Å and 4 In (2 at 3.27 and 2 at 3.30 Å) [distorted cuboctahedron]", "In2": "2 Rh at 2.77 Å (93° apart), 4 In at 3.07 to 3.41 Å, 2 Mg at 3.11 Å and 4 Ca (2 at 3.41 and 2 at 3.45 Å)"}, "lowest_mixture_of_other_formulas": [{"formula": "CaIn2", "space_group": "P6_3/mmc", "share_of_atoms": 0.5, "formation_energy_eV_per_atom": -0.594, "structure_is_from": "the Materials Project"}, {"formula": "MgRhIn", "space_group": "P4_2/mmc", "share_of_atoms": 0.5, "formation_energy_eV_per_atom": -0.513, "structure_is_from": "Alexandria"}], "energy_above_that_mixture_meV_per_atom": 5}, "structure": {"cell": {"a": 8.848, "b": 4.008, "c": 7.545}, "sites": [["Ca", "2e", 0.25, 0, 0.4039], ["Mg", "2a", 0, 0, 0], ["Rh", "2e", 0.25, 0, 0.8075], ["In", "2f", 0.25, 0.5, 0.0619], ["In", "4j", 0.0575, 0.5, 0.6917]], "relaxed_in": "r²SCAN", "before_relaxation": {"source": "a guess, made by putting other elements into another crystal's structure, and relaxing or resizing it with learned potentials", "space_group": "Pmma", "cell": {"a": 8.59, "b": 4.183, "c": 7.4}, "sites": [["Ca", "2e", 0.25, 0, 0.4016], ["Mg", "2a", 0, 0, 0], ["Rh", "2e", 0.25, 0, 0.8046], ["In", "2f", 0.25, 0.5, 0.0594], ["In", "4j", 0.0596, 0.5, 0.6933]]}}, "notes_on_the_results": {"notes": ["The formation energy is relative to fcc Ca, hcp Mg, fcc Rh and tetragonal In.", "No lower state came from starting with parallel or opposed spins."]}, "run_times": {"relaxation_and_ground_state": ["The learned potential PET-MAD, first guess at the structure, which DFT may not use (12 atoms): 11 s on 4 vCPUs (AMD EPYC).", "r²SCAN single point, 7 runs (12 atoms): from 11 s (126 k-points, light settings) to 32 s (126 k-points, spin-polarised, light settings) on 4 vCPUs (AMD EPYC), summing to 2.1 min.", "r²SCAN single point, 5 runs: from 11 s (12 atoms, 360 k-points) to 20 s (24 atoms, 72 k-points, spin-polarised, light settings) on 16 vCPUs (AMD EPYC), summing to 86 s.", "r²SCAN relaxation, 2 runs (12 atoms): 15 s (144 k-points, 7 steps) and 20 s (360 k-points, 5 steps) on 16 vCPUs (AMD EPYC).", "r²SCAN single point with band energies (12 atoms, 168 k-points, bands at 177 k-points): 12 s on 16 vCPUs (AMD EPYC).", "Together these used 45 vCPU-minutes."]}}